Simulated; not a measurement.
{"property": "adsorption energy", "adsorbate": "WCl5", "adsorbate_name": "tungsten pentachloride", "adsorbate_formula": "Cl5W", "surface": "Ir(111), with a quarter layer of O in fcc hollows (2×2)", "series": ["Adsorption of compounds of W on Ir(111), with a quarter layer of O in fcc hollows (2×2), changing the ligands", "Adsorption of the compounds MCl5 on Ir(111), with a quarter layer of O in fcc hollows (2×2), changing the central atom M", "Adsorption of WCl5 on metals with adsorbed O, changing the metal, with its usual cover of O"], "definition": "The energy of the slab with one adsorbate, less those of the relaxed clean slab and the free adsorbate, so that a negative one means binding. It has no zero-point, thermal or spin–orbit term.", "method": "Plane-wave PAW DFT, with a dipole correction and Gaussian smearing of 0.2 eV, extrapolated to none. r²SCAN+rVV10 relaxed the slabs at a cutoff of 570 eV with a shifted 2×2 mesh, and their energies are single points with a shifted 3×3 mesh. rev-vdW-DF2 and vdW-DF2 each relaxed the lowest structure and its references again, with no search of its own (so a looser form may be lower in it) and with the slab scaled to its own lattice, at 510 eV (570 for vdW-DF2). The free adsorbate is in a box, at Γ with 0.01 eV of smearing. The DFT code's cutoffs are the middle of a smooth edge, and its single points have its search for lower electronic states. Its runs with the adsorbate are spin-polarised, with a free moment.", "slab": "The slab was cut from the bulk crystal, with 4 atomic layers. The lowest 2 are held at the bulk's places. Its cell has 64 Ir and 4 O, and one adsorbate on one side, which is 0.98 per nm².", "search": "The learned potential PET-MAD with D3 and another learned potential proposed poses from 208 starts and 48 further moves. DFT took a few steps in 10 trials, and went on to relax 4. The search was for the whole molecule, and didn't look for its reactions, whose products may lie much lower. Starts were put in contact, so a barrier may lie between the gas and a structure here.", "known_errors": "This sort of face wasn't checked against measurements. On others r²SCAN+rVV10 mostly bound small adsorbates too strongly, with mean errors of 23% for atoms, radicals and CO on bare metals, 31% for other molecules there and 41% on bare conducting compounds. Against the RPA on its own structures, on Cu, Ru, Mo and TiN, r²SCAN+rVV10 bound molecules more strongly by 0.42 eV on average (44%, in 38 cases), and atoms and radicals by 0.45 eV (12%, in 17). rev-vdW-DF2 did so by 21% and 13%. In 70 random cases, two searches that were at least as thorough as this one differed by over 0.05 eV in five (by up to 1.2 eV, or about 50%), and in a sixth only one of them found a minimum with the molecule whole. So a lower structure is missed in a few per cent or more. In 25 cases, 1.3 to 2 times the area moved the energy by 0.02 eV on average (1%), and 0.19 at most. On ten metallic faces two more held layers moved CO's and O's energies by 0.06 eV on average (2%), and by 0.13 at most. ", "adsorption_energy_eV": {"r²SCAN+rVV10": -3.48, "rev-vdW-DF2": -3.27, "vdW-DF2": -2.57}, "agreement": "The 3 functionals agree on the sign. They span 0.91 eV, or 26% of r²SCAN+rVV10's value.", "in_r²SCAN+rVV10": {"geometry": {"about": "A bond here is a distance within 0.4 Å of the sum of two covalent radii, or 0.3 Å with H.", "binding": "Its W is bonded to 1 O of the surface; 2 of its Cl are each bonded to 1 Ir of the surface. Within the slab 2 Ir–O bonds opened.", "bonds_to_the_surface": {"adsorbate W (which had bonds to 5 Cl) to surface O (which had bonds to 3 Ir)": {"ang": [1.76], "bond_index_ICOBI": [1.4]}, "adsorbate Cl (which had bonds to 1 W) to surface Ir": {"ang": [2.39], "bond_index_ICOBI": [0.35]}, "adsorbate Cl (which had bonds to 1 W) to surface Ir (which had 1 O among its neighbours)": {"ang": [2.42], "bond_index_ICOBI": [0.33]}}, "height_of_its_lowest_Cl_over_the_outermost_O_ang": 0.97, "its_most_changed_bonds_free_and_adsorbed_ang": {"W–Cl": [[2.234, 2.517], [2.309, 2.498], [2.237, 2.311], [2.31, 2.259]]}, "largest_move_in_the_slab_but_for_H_ang": {"O": 1.72}, "shortest_distance_to_its_periodic_images_ang": 7.28}, "parts_of_the_energy_eV": {"straining_the_slab": 2.05, "straining_the_adsorbate": 1.71, "joining_the_two_in_those_shapes": -7.24}, "rVV10's_term_within_the_whole_eV": -0.73, "bader_charges_e": {"net_on_the_adsorbate's_atoms": 0.2, "at_its_closest_bonds_before_and_after": {"adsorbate W (which had bonds to 5 Cl)": [2.25, 2.49], "surface O (which had bonds to 3 Ir)": [-0.83, -0.92], "surface Ir": [-0.06, 0.09], "adsorbate Cl (which had bonds to 1 W)": [-0.49, -0.45]}}, "dipole_of_the_free_adsorbate_debye": 0.58, "work_function_clean_and_covered_eV": [5.76, 5.93], "d_band_centre_of_the_clean_site_from_the_fermi_level_eV": {"Ir": -2.27}, "moments_muB": {"free_adsorbate": 1.0, "clean_slab": 0.0, "slab_with_the_adsorbate": 0.31, "of_which_on_the_adsorbate_by_hirshfeld": 0.33}, "vibrations": {"about": "Harmonic and unscaled. The slab is fixed but for atoms bonded to the adsorbate (unless 6.5 or more times as heavy as their partner), so some modes are partly the slab's. The zero-point change is with all of it fixed. The adsorbed list has only modes with over 12% of their kinetic energy on the adsorbate, so it may lack the W–O stretching against the surface, in which mostly the slab's lighter atom moves. Modes against the surface are rough, and those under 100 cm⁻¹ aren't listed.", "free_per_cm": [420, 410, 390, 362, 335, 188, 169, 166, 143, 108], "adsorbed_per_cm": [395, 384, 383, 355, 276, 260, 237, 212, 172, 164, 141, 139, 137, 129, 129, 124, 106, 101], "change_of_zero_point_energy_on_adsorption_eV": 0.04}, "other_relaxed_structures": [{"binding": "It is split into Cl4W (bonded to the surface's Ir and O) and Cl (bonded to the surface's Ir). Within the adsorbate 1 W–Cl bond opened. Within the slab 2 Ir–O bonds opened.", "energy_from_the_same_zero_eV": -3.24}], "structure": {"about": "In Å, from the slab's nearest atom, with z along the outward normal.", "cell_ang": [[10.844, 0.0, 0.0], [-5.422, 9.391, 0.0], [0.0, 0.0, 29.0]], "adsorbate": ["W 0.72 0.40 1.56", "Cl 0.53 -1.65 2.50", "Cl -1.11 1.33 2.50", "Cl 1.29 2.55 0.42", "Cl 2.19 1.20 3.15", "Cl 2.84 -0.32 0.42"], "nearest_atoms_of_the_slab": ["O 0.00 0.00 0.00", "Ir 1.32 2.35 -1.96", "Ir 2.71 -0.02 -1.98", "O -1.38 3.93 -0.74", "O 4.02 3.93 -0.73", "Ir 4.01 -2.35 -2.04", "Ir 0.01 4.75 -1.97", "Ir 5.38 0.02 -1.98", "Ir 2.63 4.74 -1.97", "Ir 1.31 -2.40 -2.06", "Ir -1.43 2.32 -1.99", "Ir -0.05 -0.02 -1.99", "Ir 4.07 2.32 -1.98"]}}, "as_the_other_functionals_relaxed_it": {"rev-vdW-DF2": {"lattice_longer_by_percent": 0.6, "bond_from_its_W_to_O_ang": 1.78}, "vdW-DF2": {"lattice_longer_by_percent": 4.0, "bond_from_its_W_to_O_ang": 1.8}}, "orbital_levels_from_the_vacuum_eV": {"about": "An empty level within 1.2 eV of the vacuum is left out.", "r²SCAN+rVV10": {"free_adsorbate": {"highest_filled": -5.87, "lowest_empty": -5.34}}}, "runs_below": "They are those on the slab with its adsorbate, and any that ran out of memory. The references' had like inputs, and are left out with their warnings. The first steps were stopped after six on purpose, which the DFT code can call a failure.", "run_times": ["relaxations with a learned potential, and not DFT (74 atoms): 24 s on one shared H100.", "search for poses with the learned potential PET-MAD-S 1.6.0 and D3 (74 atoms): 801 s on 16 vCPUs (AMD EPYC).", "r²SCAN+rVV10 first steps from several poses in the DFT code, 3 runs (74 atoms): 1,979 to 2,984 s each on 8 vCPUs (AMD EPYC, Intel Xeon).", "r²SCAN+rVV10 relaxation, 4 runs (74 atoms): 466 to 1,851 s each on 8 vCPUs (AMD EPYC, Intel Xeon).", "run in the DFT code that needed more memory, 2 runs: 357 to 2,390 s each on 8 vCPUs (Intel Xeon).", "r²SCAN+rVV10 forces at displaced structures, for vibrations, in the DFT code (74 atoms): 9,067 s on 16 vCPUs (Intel Xeon).", "run in the DFT code that needed more memory: 1,397 s on 16 vCPUs (AMD EPYC).", "r²SCAN+rVV10 single point (74 atoms): 1,777 s on 32 vCPUs (Intel Xeon).", "r²SCAN+rVV10 single point (74 atoms): 3,712 s on 16 vCPUs (Intel Xeon).", "rev-vdW-DF2 relaxation (74 atoms): 849 s on 8 vCPUs (Intel Xeon).", "rev-vdW-DF2 single point (74 atoms): 132 s on 8 vCPUs (Intel Xeon).", "vdW-DF2 relaxation (74 atoms): 497 s on 16 vCPUs (Intel Xeon).", "vdW-DF2 single point (74 atoms): 1,376 s on 16 vCPUs (Intel Xeon)."]}